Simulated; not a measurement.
{"formula": "CuPtRhS4", "space_group": "Imma", "property": "Seebeck coefficient against doping and temperature", "of": {"carriers": "holes"}, "method": {"name": "Boltzmann equation at a constant relaxation time, on r²SCAN's bands with spin–orbit coupling", "program": "The DFT code and BoltzTraP2 26.3.1", "known_error": "In our tests on 18 doped crystals with gaps under 1 eV in r²SCAN, it missed 76 measured coefficients by 24 μV/K in the median, and nine in ten by under 100."}, "notes": ["BoltzTraP2 interpolated the bands from 382 k-points that symmetry leaves distinct, and misses further points near the edges by about 1 meV.", "Each mass is that of one parabolic band with as many holes and the same conductivity or Seebeck coefficient. Those are of the holes alone, and count the undoped crystal's own among them.", "The values without an axis are for grains of all orientations side by side.", "While one sign of carrier conducts, the coefficient depends on how the relaxation time changes with energy, and not on its length. The second set of values has scattering in proportion to the density of states, which in doped crystals missed measurements by more, nearly always falling short, and sometimes had the wrong sign.", "Doping only moves the Fermi level in the static crystal's bands, which is crude at 10²¹ per cm³. Phonon drag and polarons are left out, and whether the crystal can be so doped or so heated isn't calculated.", "The remaining notes are on the crystal's structure and ground state.", "r²SCAN puts Cu's and Ag's filled d levels too high, so such a compound's gap is typically 0.6 to 1.1 eV too narrow, and can close."], "caution": "Some of these results are doubtful; see the notes after them.", "values": {"net_doping_per_cm3": [1e+18, 1e+19, 1e+20, 1e+21], "seebeck_coefficient_microvolt_per_K": {"300 K": [767, 569, 371, 173], "600 K": [-90, 584, 422, 224], "900 K": [-309, -192, 380, 257]}, "seebeck_coefficient_with_scattering_by_density_of_states_microvolt_per_K": {"300 K": [745, 547, 350, 164], "600 K": [-580, 282, 431, 242], "900 K": [-397, -402, 80, 276]}, "seebeck_coefficient_by_axis_microvolt_per_K": {"a": {"300 K": [754, 556, 358, 159], "600 K": [49, 582, 408, 210], "900 K": [-254, -113, 386, 244]}, "b": {"300 K": [773, 575, 377, 179], "600 K": [-190, 579, 430, 232], "900 K": [-346, -248, 368, 265]}, "c": {"300 K": [799, 601, 402, 201], "600 K": [-184, 594, 444, 244], "900 K": [-335, -231, 381, 273]}}, "conductivity_over_relaxation_time_1e18_per_ohm_m_s": {"300 K": [0.012, 0.12, 1.2, 11], "600 K": [0.028, 0.091, 0.88, 8.4], "900 K": [0.55, 0.45, 0.83, 7.4]}, "conductivity_over_relaxation_time_by_axis_1e18_per_ohm_m_s": {"a": {"300 K": [0.02, 0.2, 2.0, 18], "600 K": [0.035, 0.14, 1.3, 12], "900 K": [0.61, 0.52, 1.2, 10]}, "b": {"300 K": [0.0089, 0.089, 0.88, 8.3], "600 K": [0.027, 0.074, 0.71, 6.8], "900 K": [0.57, 0.45, 0.7, 6.2]}, "c": {"300 K": [0.0064, 0.064, 0.64, 6.5], "600 K": [0.023, 0.062, 0.6, 5.9], "900 K": [0.49, 0.39, 0.63, 5.7]}}, "undoped_seebeck_coefficient_microvolt_per_K": {"600 K": -434, "900 K": -319}, "undoped_seebeck_coefficient_with_scattering_by_density_of_states_microvolt_per_K": {"600 K": -580, "900 K": -396}, "undoped_seebeck_coefficient_by_axis_microvolt_per_K": {"a": {"600 K": -348, "900 K": -266}, "b": {"600 K": -485, "900 K": -354}, "c": {"600 K": -484, "900 K": -343}}, "undoped_conductivity_over_relaxation_time_1e18_per_ohm_m_s": {"600 K": 0.039, "900 K": 0.57}, "undoped_conductivity_over_relaxation_time_by_axis_1e18_per_ohm_m_s": {"a": {"600 K": 0.043, "900 K": 0.62}, "b": {"600 K": 0.039, "900 K": 0.59}, "c": {"600 K": 0.033, "900 K": 0.5}}, "undoped_carriers_of_each_sign_per_cm3": {"600 K": 6.8e+17, "900 K": 1.1e+19}, "fermi_level_below_the_valence_band_top_eV": {"300 K": [-0.18, -0.12, -0.06, 0.01], "600 K": [-0.39, -0.28, -0.16, -0.03], "900 K": [-0.44, -0.41, -0.28, -0.09]}, "conductivity_mass_in_electron_masses": {"300 K": [2.4, 2.4, 2.4, 2.6], "600 K": [3.2, 3.2, 3.2, 3.4], "900 K": [3.7, 3.7, 3.7, 3.8]}, "seebeck_mass_in_electron_masses": {"300 K": [8.3, 8.3, 8.3, 7.5], "600 K": [6.2, 6.2, 6.2, 5.9], "900 K": [5.4, 5.4, 5.4, 5.2]}, "highest_power_factor_over_relaxation_time_1e10_W_per_m_K2_s": {"300 K": 32, "600 K": 42, "900 K": 49}, "doping_at_that_power_factor_per_cm3": {"300 K": 9e+20, "600 K": 1e+21, "900 K": 1e+21}, "seebeck_coefficient_at_that_power_factor_microvolt_per_K": {"300 K": 186, "600 K": 224, "900 K": 257}, "gap_of_these_bands_eV": 0.69}, "structure": {"cell": {"a": 6.953, "b": 7.032, "c": 9.889}, "sites": [["Cu", "4e", 0, 0.25, 0.6298], ["Pt", "4a", 0, 0, 0], ["Rh", "4c", 0.25, 0.25, 0.25], ["S", "8h", 0, 0.021, 0.2415], ["S", "8i", 0.2326, 0.25, 0.0107]], "relaxed_in": "r²SCAN", "starting_structure": "a calculated one from the Alexandria database"}, "ground_state": {"method": "r²SCAN", "program": "dft", "energy_above_hull_meV_per_atom": 0, "magnetic_order": "none"}, "notes_on_the_results": {"notes": ["The undoped crystal's own electrons and holes change the coefficient by 10 μV/K or more up to 10¹⁹ per cm³ at 600 K and up to 10²⁰ at 900 K, and the second set's often at heavier doping and lower temperature too. Those values, of which some even have their sign reversed, hang on the gap, and on giving electrons and holes the same relaxation time. r²SCAN usually makes a gap too narrow. HSE06 gives these bands a gap of 1.32 eV.", "The bands have a gap of 0.69 eV, against a gap of 0.66 eV without spin–orbit coupling.", "Within 0.3 eV of their top, the valence bands have maxima at a point near k = (0.33, 0.35, 0.43) (2 valleys), at a point near k = (0.53, 0, 0) (2 valleys, 0.01 eV lower), at a point near k = (0, 0, 0.58) (2 valleys, 0.03 eV lower), at a point near k = (0.25, 0.22, 0) (4 valleys, 0.12 eV lower) and further off at other points. Here k is in the reciprocal axes of the conventional cell. Valleys with a barrier of under 15 meV between them count as one.", "The undoped values hang on the gap, and the coefficient above all on the assumption that electrons and holes have the same relaxation time. At 300 K the gap is too wide for the sums to give them.", "The highest power factor is sought among the dopings of 10¹⁷ to 10²¹ per cm³ that give the coefficient the carriers' own sign, and leave the Fermi level within 0.5 eV of the gap. At 600 and 900 K it is still rising at one of those limits."]}, "run_times": {"this_property": ["r²SCAN+SOC single point with band energies, 5 runs (14 atoms, 72 k-points): from 12 s (bands at 38 k-points) to 93 s (bands at 122 k-points) on 16 vCPUs, summing to 3.5 min.", "BoltzTraP2, band interpolation and Boltzmann transport (14 atoms, 14 bands, 382 irreducible k-points): 16 s on 4 vCPUs (AMD EPYC).", "BoltzTraP2, band interpolation and search for valleys (14 atoms, 14 bands, 382 irreducible k-points): 12 s on 4 vCPUs (AMD EPYC).", "Together these used 58 vCPU-minutes."]}}